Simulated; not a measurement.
{"formula": "Li3CrH2O2", "space_group": "Cmmm", "property": "magnetic ordering temperature, exchange couplings and magnons", "method": {"name": "r²SCAN fit to collinear orders' energies, with a classical Monte Carlo", "program": "The DFT code and UppASD 6.0.2", "known_error": "On insulators in our tests, it came within a quarter of the measured ordering temperature for 8 of 17, and was mostly too high."}, "notes": ["The couplings are from the energies of collinear orders, with the relaxed crystal held. 20 runs were made, in cells of up to 32 atoms. The k-meshes have 32 to 72 points.", "The magnons are from linear spin-wave theory without anisotropy.", "The Curie–Weiss temperature is much rougher than an ordering temperature, and can have the wrong sign where couplings compete.", "A coupling's neighbours are the number of such pairs that an atom of its first site has, on average.", "With the same couplings, quantum spins S would have mean-field and Curie–Weiss temperatures (S + 1)/S times as large as these classical ones.", "For Cr, Mn, Fe and Ni, r²SCAN's couplings are about 1.2 to 2.2 times too strong (judging by Alaei et al., arXiv:2504.15764). Classical spins order too low, which partly hides that in the temperature.", "The remaining notes are on the crystal's structure and ground state.", "r²SCAN can choose the wrong magnetic order, or give one to a crystal that really has none."], "caution": "The crystal's structure or ground state is in some doubt; see the notes after the results.", "values": {"neel_temperature_K": 67, "mean_field_temperature_K": 230, "curie_weiss_temperature_K": -234, "model_keeps_the_order": true, "magnon_bandwidth_meV": 39, "fastest_magnon_speed_km_per_s": 16, "slowest_magnon_speed_km_per_s": 3.8, "mean_spins_with_what_they_induce_μB": {"Cr": 3.0}, "chief_couplings": [{"pair": "Cr–Cr", "distance_Å": 2.85, "neighbours": 2, "spins": "opposed", "J_meV": -29.3}, {"pair": "Cr–Cr", "distance_Å": 4.85, "neighbours": 4, "spins": "opposed", "J_meV": -0.25}, {"pair": "Cr–Cr", "distance_Å": 5.62, "neighbours": 8, "spins": "parallel", "J_meV": 0.27}, {"pair": "Cr–Cr", "distance_Å": 5.7, "neighbours": 2, "spins": "parallel", "J_meV": -1.1}, {"pair": "Cr–Cr", "distance_Å": 5.75, "neighbours": 2, "spins": "parallel", "J_meV": -0.27}, {"pair": "Cr–Cr", "distance_Å": 6.42, "neighbours": 4, "spins": "opposed", "J_meV": -0.11}]}, "structure": {"cell": {"a": 5.75, "b": 7.812, "c": 2.848}, "sites": [["Li", "2a", 0, 0, 0], ["Li", "4f", 0.25, 0.25, 0.5], ["Cr", "2b", 0.5, 0, 0], ["O", "4h", 0.2603, 0, 0.5], ["H", "4i", 0, 0.2717, 0]], "relaxed_in": "r²SCAN", "starting_structure": "a calculated one, made by putting other elements into a structure from the Materials Project or the Crystallography Open Database and relaxing it with the learned potential PET-OMat"}, "ground_state": {"method": "r²SCAN", "program": "dft", "energy_above_hull_meV_per_atom": 0, "magnetic_order": "antiferromagnetic"}, "notes_on_the_results": {"notes": ["They are fitted to E = −Σ J e·e over pairs of unit vectors, so a positive J favours parallel spins. There are 7 couplings, out to 7.5 Å, which take in those of longer bonds. Of the couplings, 1 is too small to tell from none, and taken as none. The fit misses the energies by 0.12 meV per spin, where those energies span 61 meV per spin.", "All of one atom's couplings add up to: Cr +59.5 meV. In such a sum each counts as positive where it favours this order. In the model, parallel spins lie 60 meV per spin above this order, with the structure held.", "In the model this order is stable against every small turn, so no spiral, canting or other order lies lower.", "The remaining notes are on the crystal's structure and ground state.", "Without a U, the gap in r²SCAN of a compound with moments on an open d shell can be several times too narrow."]}, "run_times": {"this_property": ["r²SCAN single point, 14 runs (spin-polarised): from 10 s (16 atoms, 4×4×4 k-mesh) to 40 s (32 atoms, 32 k-points) on 4 vCPUs (Intel Xeon), summing to 4.2 min.", "r²SCAN single point, 6 runs (32 atoms, 32 k-points, spin-polarised): 3 to 9 s each on 16 vCPUs, summing to 43 s.", "UppASD, classical Heisenberg Monte Carlo temperature scan with the model's ground state and spin waves (2 spins and 22 couplings per cell, supercells of some thousands of spins): 39 s on 16 vCPUs (AMD EPYC).", "Together these used 39 vCPU-minutes."]}}